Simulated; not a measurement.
{"formula": "Sr2MoO4", "space_group": "Pbca", "property": "surface energy and band edges", "of": {"face": "(0 0 1)", "termination": "half a plane of O, with O at 1.20 Å, Sr2Mo at 1.41 Å, O at 1.62 Å, 2 O at 2.85 Å and O at 4.08 Å beneath it as cut"}, "method": {"name": "r²SCAN+U (U = 2.7 eV on Mo) on a slab, with HSE06 for the band edges that are marked so", "program": "dft", "known_error": "Magnets with a gap are untested, and on ten faces of other crystals ionisation energies were on average 0.8 eV too low in r²SCAN and 0.4 eV off in HSE06, and up to 1.7 and 1.1 too low. No slab in those tests had a U."}, "notes": ["The slab was started in the crystal's magnetic order, and no other was tried at the face.", "The moments are sizes, for each element's outermost atoms, however deep those lie. Each is within a sphere whose radius is about 0.4 of its atom's shortest bond, so a change in that bond at the face changes the value by that alone.", "The cut leaves half of one plane on each side, and a face that ends in a whole plane can have very different values.", "The cut breaks 22.7 Sr–O (2.61 to 3.16 Å) and 5.7 Mo–O (2.06 Å) bonds per nm², for the two new faces together.", "The slab is bare and stoichiometric. A learned potential (PET-OMat) chose its cut and starting positions, from which r²SCAN+U relaxed it, with its middle held. A reconstruction may have been missed.", "The remaining notes are on the crystal's structure and ground state.", "The crystal's structure is within 0.1 Å of space group Cmce.", "The gap in r²SCAN+U may be too narrow, but a U on Mo or W can also open a gap in a crystal that is really a metal.", "r²SCAN+U can choose the wrong magnetic order, or give one to a crystal that really has none."], "caution": "Some of these results are doubtful; see the notes after them.", "values": {"surface_energy_J_per_m2": 1.06, "ionisation_energy_eV": 3.85, "electron_affinity_eV": 2.7, "ionisation_energy_hse06_eV": 3.75, "electron_affinity_hse06_eV": 2.57, "gap_at_face_eV": 1.15, "tensile_surface_stress_averaged_over_directions_N_per_m": 0.3, "outer_atoms_move_out_from_slab_middle_A": {"O": -0.27}, "moment_within_spheres_of_topmost_atoms_μB": {"Mo": 0.85}, "their_moment_within_spheres_in_the_crystal_μB": {"Mo": 1.01}}, "structure": {"cell": {"a": 5.646, "b": 12.471, "c": 5.756}, "sites": [["Sr", "8c", -0.0004, 0.1442, 0.4887], ["Mo", "4a", 0, 0, 0], ["O", "8c", -0.0011, 0.6621, 0.4638], ["O", "8c", 0.2452, 0.5112, 0.7448]], "relaxed_in": "r²SCAN+U (U = 2.7 eV on Mo)", "starting_structure": "a calculated one from the Alexandria database", "slab": {"atoms": 84, "thickness_A": 17.3, "surface_cell": {"a": 5.65, "b": 12.47, "gamma": 90.0}}}, "ground_state": {"method": "r²SCAN+U", "program": "dft", "energy_above_hull_meV_per_atom": 0, "magnetic_order": "antiferromagnetic"}, "notes_on_the_results": {"notes": ["In HSE06 the crystal and the slab may have their open shells in different states, so its band edges are less sure.", "The surface stress isn't converged with thickness: a thinner slab gives -0.3 N/m.", "In the slab's middle, the orbitals that have a U started from the crystal's own filling. Near its faces they went on from a thinner slab's, which had started from that too. The free atoms were slightly shaken. Some or all of the outer Mo ions ended in another filling than the crystal's. The outer ions' other fillings weren't searched, and one may lie lower.", "The remaining notes are on the crystal's structure and ground state.", "Against the structure on which the magnetic orders were first compared, the lowest one's relaxation strains the crystal by up to 1.9% and shifts atoms by up to 0.06 Å."]}, "run_times": {"this_property": ["The learned potential PET-OMat, first guess at the structure, which DFT may not use (28 atoms): 13 s on 4 vCPUs (Intel Xeon).", "The learned potential PET-OMat, screening and relaxations of candidate slabs, 4 runs: from 76 s (at most 96 atoms, 1 face) to 4.1 min (at most 200 atoms, 4 faces) on 16 vCPUs, summing to 12 min.", "r²SCAN+U relaxation in a fixed cell, 9 runs (spin-polarised): from 49 s (28 atoms, 9 k-points, cell with vacuum, 7 steps) to 3.5 min (84 atoms, 6 k-points, cell with vacuum, 6 steps) on 16 vCPUs (AMD EPYC), summing to 16 min.", "r²SCAN+U single point, 12 runs (spin-polarised): from 14 s (28 atoms, 40 k-points) to 2.5 min (84 atoms, 8 k-points, cell with vacuum) on 16 vCPUs (AMD EPYC), summing to 9.8 min.", "r²SCAN+U single point with band energies, 3 runs (spin-polarised, cell with vacuum): from 2.9 min (56 atoms, 16 k-points, bands at 38 k-points) to 6.3 min (84 atoms, 8 k-points, bands at 22 k-points) on 16 vCPUs (AMD EPYC), summing to 13 min.", "r²SCAN+U single point with band energies (28 atoms, 18 k-points, bands at 1 k-point, spin-polarised): 24 s on 4 vCPUs (AMD EPYC).", "HSE06 single point with band energies, 2 runs (28 atoms, 18 k-points, bands at 1 k-point, spin-polarised): 52 to 64 s each on 16 vCPUs (AMD EPYC).", "PBEsol+U single point, 2 runs (28 atoms, 8 k-points, spin-polarised): 15 to 18 s each on 4 vCPUs (AMD EPYC).", "PBEsol+U search for the lowest filling of the orbitals (28 atoms, 8 k-points, spin-polarised, light settings): 3.0 min on 4 vCPUs (AMD EPYC).", "HSE06 single point, 3 runs (spin-polarised, cell with vacuum): from 30 min (28 atoms, 9 k-points) to 60 min (56 atoms, 3 k-points) on 16 vCPUs, summing to 2.2 h.", "Together these used 50 vCPU-hours.", "These runs were for 3 cuts of its faces together."]}}